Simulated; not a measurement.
{"formula": "Zr2Pt2GaBi", "space_group": "I-42d", "property": "point defect", "of": {"defect": "Zr vacancy"}, "method": {"name": "HSE06 supercell at one k-point, with the atoms held where r²SCAN left them after a search in PBEsol, and corrected for its size", "program": "VASP 6.6.1, with our DFT code for the band gap and the permittivities, our DFT code for the step to the valence-band top, and pydefect 0.10.1 for the correction", "known_error": "This sort of defect wasn't checked systematically, but donors' levels deeper than 0.1 eV were 0.3 eV from measured ones on average, and anion vacancies' 0.5 eV. Any check of this hybrid's levels against measurement, here or in the notes, used r²SCAN's step from the supercell's highest filled level to the valence-band top. None was repeated with the hybrid's own step, which is used here. That step is calculated in our DFT code, and is taken to be the same in VASP."}, "notes": ["Each charge's spin was chosen at a k-point that splits degenerate levels, and in PBEsol unless another came close there, so a higher one may be the true one.", "The remaining notes are on the crystal's structure and ground state.", "In an intermetallic compound, boride, carbide or silicide of a transition metal, the gap in r²SCAN can be too wide as well as too narrow.", "With spin–orbit coupling a gap in r²SCAN is usually too narrow, so it needn't be nearer the real one than the gap without."], "caution": "Some of these results are doubtful; see the notes after them.", "values": {"host_band_gap_eV": 1.25, "stable_charges": null, "transition_levels": [{"charges": "0/-1", "above_valence_band_eV": null, "below_conduction_band_eV": null}, {"charges": "-1/-2", "above_valence_band_eV": null, "below_conduction_band_eV": null}, {"charges": "-2/-3", "above_valence_band_eV": 0.56, "below_conduction_band_eV": 0.68}, {"charges": "-3/-4", "above_valence_band_eV": 0.74, "below_conduction_band_eV": 0.51}]}, "structure": {"cell": {"a": 6.359, "c": 12.672}, "sites": [["Zr", "8c", 0, 0, 0.2442], ["Pt", "8d", 0.2343, 0.25, 0.125], ["Ga", "4a", 0, 0, 0], ["Bi", "4b", 0, 0, 0.5]], "relaxed_in": "r²SCAN", "starting_structure": "a calculated one from the Open Quantum Materials Database"}, "ground_state": {"method": "r²SCAN", "program": "our DFT code", "energy_above_hull_meV_per_atom": 0, "magnetic_order": "none"}, "notes_on_the_results": {"notes": ["Charges from +4 to −4 were calculated, in a supercell of 60 atoms whose images lie 11.9 Å apart. There, at one mean-value k-point, away from Γ, VASP relaxed 24 defect structures with PBEsol, and then, with r²SCAN, the best at each charge that the defect held. A relaxation stops, often at its first step in the second functional, once it is predicted to gain under 4 meV more in the first or 8 meV in the second, and that gain is counted. One that runs out of steps may have up to 50 meV left. The size correction (after Kumagai and Oba) uses a static permittivity of 22.", "VASP then ran HSE06 on nine of the defect's structures and on the perfect cell, with the atoms held. Those are the states that were stable in r²SCAN or might become so, and the hybrid hasn't tested any other charge. The valence-band top is the perfect cell's highest level, moved by HSE06's own step from its k-point to the true top, and the gap of 1.2 eV is HSE06's by our DFT code. These values leave out spin–orbit coupling, which narrows the ground state's gap by 0.14 eV. The step from the perfect cell's highest filled level to the valence-band top is 0.19 eV, by two HSE06 runs in our DFT code on r²SCAN's structures: the perfect supercell at its one k-point, and the crystal's own cell on a k-mesh. Having only one k-point shifts that level, usually downwards through the exact exchange, and counting the step from it cancels that error.", "The study in r²SCAN has these doubts. A separate search, for the crystal's doping limits, found this defect lower, with a formation energy at the valence-band top of 3.51 eV at a charge of +2 and 3.68 eV at +1. So which charges are stable isn't settled, nor is any level or energy that this undercuts. The hybrid ran only on its structures, so a level beside a charge of +2, +1, 0 and −1 isn't settled here either.", "A carrier is widely spread in the hybrid. In so small a cell its exchange with itself and the size correction then make its level too deep, so that isn't settled. In our tests such acceptors came out 0.15 to 0.35 eV deeper than measured.", "A charge of +1 or +2 isn't counted, since its last carriers are probably the band's own, which only so small a cell holds near the defect.", "As the Fermi level rises through the gap, the defect's charge seems to go from +2 to +1, then 0, then −1, then −2, then −3, then −4. (+2/+1) isn't settled, and came out 0.05 eV above the valence-band top and 1.20 eV below the conduction-band bottom. (+1/0) isn't settled, and came out 0.15 eV above the valence-band top and 1.10 eV below the conduction-band bottom. (0/−1) isn't settled, and came out 0.21 eV above the valence-band top and 1.04 eV below the conduction-band bottom. (−1/−2) isn't settled, and came out 0.47 eV above the valence-band top and 0.78 eV below the conduction-band bottom. (−2/−3) lies 0.56 eV above the valence-band top and 0.68 eV below the conduction-band bottom. (−3/−4) lies 0.74 eV above the valence-band top and 0.51 eV below the conduction-band bottom.", "Counting from the valence-band top, the study from r²SCAN's energies, in the same gap, has (0/−1) at 0.10 eV; (−1/−2) at 0.39 eV; (−2/−3) at 0.48 eV; (−3/−4) at 0.86 eV. Not all of that study's levels are settled.", "At a charge of 0, with four unpaired electrons, its 4 nearest Pt (at first 2.65 to 2.85 Å away) move about 0.1 Å outwards, its 3 nearest Ga (at first 3.09 to 3.18 Å away) move by under 0.05 Å on average, and its 2 nearest Bi (at first 3.18 Å away) move about 0.15 Å inwards. At a charge of −1, with one unpaired electron, its 4 nearest Pt (at first 2.65 to 2.85 Å away) move about 0.1 Å outwards, its 3 nearest Ga (at first 3.09 to 3.18 Å away) move by under 0.05 Å on average, and its 2 nearest Bi (at first 3.18 Å away) move about 0.2 Å inwards. At a charge of +1, with three unpaired electrons, its 4 nearest Pt (at first 2.65 to 2.85 Å away) move about 0.05 Å outwards, its 3 nearest Ga (at first 3.09 to 3.18 Å away) move by under 0.05 Å on average, and its 2 nearest Bi (at first 3.18 Å away) move about 0.15 Å inwards. At a charge of −2, with two unpaired electrons, its 4 nearest Pt (at first 2.65 to 2.85 Å away) move about 0.1 Å outwards, its 3 nearest Ga (at first 3.09 to 3.18 Å away) move about 0.05 Å inwards, and its 2 nearest Bi (at first 3.18 Å away) move about 0.2 Å inwards. At a charge of +2, with two unpaired electrons, its 4 nearest Pt (at first 2.65 to 2.85 Å away) move about 0.05 Å outwards, its 3 nearest Ga (at first 3.09 to 3.18 Å away) move about 0.05 Å outwards, and its 2 nearest Bi (at first 3.18 Å away) move about 0.15 Å inwards.", "At a charge of +2, +1, 0, −1 and −2 a carrier has a wide orbital, which in so small a cell gains up to 0.10 eV too much by exchange with itself, so it may be bound that much less.", "This method has missed carriers that trap themselves on low-spin Co in its oxides, so it may miss one on Pt here, and a level near a band edge may in truth be deeper. That near the valence-band top, and at so high a charge, (+2/+1) may not lie in the gap at all, given the error of the correction for the cell's size.", "In r²SCAN another spin lay about as low at a charge of −1. The hybrid wasn't run with that spin, so such a charge may be more stable than it seems here.", "The charge −3 is stable by only 0.09 eV, which is within this method's error, so it may not be stable at all."]}, "run_times": {"this_property": ["Our DFT code, r²SCAN single point (12 atoms, 32 k-points): 12 s on 4 vCPUs (AMD EPYC).", "Our DFT code, HSE06 single point with band energies (12 atoms, 75 k-points, bands at 1 k-point): 83 s on 16 vCPUs (AMD EPYC).", "Our DFT code, r²SCAN single point with band energies (12 atoms, 75 k-points, bands at 4 k-points): 15 s on 4 vCPUs (AMD EPYC).", "Our DFT code, r²SCAN DFPT Γ-point phonons, permittivity and Born charges with their ground state (12 atoms, 5×5×5 k-mesh, further k-points of its own for the field's response): 84 s on 16 vCPUs (AMD EPYC).", "pydefect, finite-size charge corrections, 37 runs: 2 to 3 s each on 4 vCPUs (AMD EPYC), summing to 93 s.", "Our DFT code, HSE06 single point of the perfect supercell for the step to the valence-band top (60 atoms, 1 k-point): 43 s on 16 vCPUs (Intel Xeon).", "Our DFT code, HSE06 single point with band edges for the step to the valence-band top (12 atoms, 100 k-points): 56 s on 16 vCPUs (Intel Xeon).", "Its runs, timed or not, include those on the perfect crystal, and the semilocal search for the defect's structures."]}}